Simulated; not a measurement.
{"material": "amorphous SiO₂/largely crystalline HfO₂ with an oxide layer of 50% Nb and 50% Sn", "family": "dipole layers between amorphous silica and largely crystalline hafnia", "design": {"dopant": "Sn", "codopant": "Nb", "share": 50}, "added_cations_1e14_per_cm2": {"Nb": 3.63, "Sn": 3.63}, "method": "Learned potentials made this structure. NEP89 quenched the two films, and PET-MAD relaxed them, and then, with every mass set to 25 u, melted the middle of the stack at 5000 K, held it at 3200 K for 4.5 ps, cooled it to 1400 K in 9 ps and then to 100 K, and relaxed it. r²SCAN at 500 eV (PAW, Γ point, dipole correction) then relaxed it for up to 12 steps, towards 0.12 eV/Å. Atoms tagged 0 stayed where the potentials put them, and those tagged 2 moved as one body. The undoped stacks' and crystalline oxides' values were calculated beforehand in the DFT code, with the same PAW files. A threshold shift is the vacuum step of a blank, which is the same stack with a layer of HfO₂, less this stack's.", "check_against_measurements": "This method missed its check: for six elements, differences between mean shifts were 0.32 V off, where 0.25 was allowed and predicting no change gives 0.44. That supports a large change's direction, and not its size. The other quantities are unchecked. No measured shift was compared for Nb. No measured shift was compared for Sn.", "limits": "There is no silicon channel, gate metal or fixed charge, and the layer was put at the interface by hand. The potentials have no explicit long-range electrostatics. PET-MAD's energies favour large dipoles more than r²SCAN's do, so it probably exaggerates differences between layers. The slab's free faces can set its gap. The melt's height is fixed by an assumed volume for each oxide, which the added thickness mostly repeats.", "note": "This is one small glass. Its step scatters from glass to glass by 0.6 to 1.2 V, depending on the layer, so only the mean of many is a prediction. A state's shares are as the DFT code divides it among the atoms, and another division would give other shares.", "zero_of_the_shifts": "The blank only adds HfO₂ to HfO₂, which should shift nothing, yet its vacuum step lies 0.26 ± 0.05 V from that of the stack with no layer, for an unknown cause. So the zero of these shifts is unsure by about that much, and those from the blank were mostly more negative than the measured ones. This layer's mean shift is negative from the blank and positive from the stack with no layer, so the calculation doesn't show which way it moves a threshold.", "threshold_shift_of_all_cells_V": {"mean": -0.095, "standard_error": 0.073, "cells": 119, "mean_from_the_stack_with_no_layer": 0.182}, "left_out_of_the_mean_because": "the gap was under 0.2 eV", "r2SCAN": {"vacuum_step_hafnia_less_silica_eV": -2.607, "slab_gap_eV": 0.028, "highest_filled_state_shares": {"O": 0.95, "Si": 0.05, "Hf": 0.0, "Sn": 0.0, "Nb": 0.0}, "lowest_empty_state_shares": {"O": 0.54, "Si": 0.01, "Hf": 0.02, "Sn": 0.4, "Nb": 0.03}, "threshold_shift_V": 1.462, "largest_force_left_eV_per_angstrom": 0.088, "dopants": {"Nb": {"effective_coordination_number": 4.76, "oxygen_bond_angstrom": 1.932, "share_of_its_oxygens_on_Si": 0.26, "share_of_its_oxygens_on_Hf": 0.47}, "Sn": {"effective_coordination_number": 4.6, "oxygen_bond_angstrom": 2.032, "share_of_its_oxygens_on_Si": 0.27, "share_of_its_oxygens_on_Hf": 0.4}}, "Si_O_Si_bridges": 43, "oxygens_on_one_Si": 10, "O_O_bonds": 0}, "structure_from_the_learned_potentials": {"cell_angstrom": [10.5, 10.5, 30.0], "elements": "O O O O O O O O O Si O O Si Si O Si Si Si O O O O O O O Si O O O O O Si O O O O O O O O O O Si Si Si O Si O O O Si O O O Si Si O O Si Si Si O Si O Si Si O O Si O Si Si O Hf O O Hf Hf Hf O O Hf Hf O O O O Hf O O O O Hf Hf Hf Hf Hf O O O O Hf Hf O O O Hf O Hf O O O Hf Hf O O Hf O O Hf O Hf O O O Hf Hf O O O O O O Hf O O O O O O O O O O O O Sn O O Sn Nb O O O O Sn O Sn O O O O Nb O O O Nb O O Nb", "tags": "01101110110101000101001000100111001000011100110111111101000100000100111121112212122111121122111111222112222212221121222222121221111122122212111111111111111111111111111111", "positions_angstrom": [[2.528, 2.356, 8.019], [3.532, 9.709, 8.749], [9.195, 10.202, 10.938], [9.384, 2.866, 5.746], [2.65, 1.934, 12.581], [0.639, 3.49, 13.123], [1.18, 5.653, 15.064], [5.701, 1.542, 8.404], [4.25, 1.857, 10.552], [2.513, 8.798, 9.55], [9.777, 0.232, 6.016], [3.128, 8.222, 10.98], [1.121, 2.605, 8.793], [9.296, 0.158, 12.474], [4.651, 5.591, 5.476], [5.046, 5.304, 8.63], [5.757, 1.38, 6.791], [10.088, 9.345, 9.911], [10.267, 6.33, 7.832], [7.428, 3.507, 12.959], [6.161, 8.542, 8.134], [0.676, 4.146, 8.636], [5.064, 7.872, 12.912], [8.3, 8.687, 6.464], [2.06, 7.514, 8.617], [2.782, 2.344, 6.4], [4.085, 10.253, 12.288], [6.246, 7.569, 5.691], [6.214, 5.723, 7.599], [9.929, 7.79, 10.318], [1.165, 9.657, 9.965], [4.851, 6.696, 13.998], [2.756, 3.814, 5.712], [6.211, 10.37, 6.317], [6.837, 2.172, 10.719], [10.495, 1.789, 7.951], [9.468, 9.701, 8.47], [2.093, 6.323, 6.307], [4.251, 1.66, 6.178], [5.691, 8.894, 10.678], [1.101, 2.365, 10.451], [7.464, 7.125, 9.796], [6.706, 8.83, 6.637], [8.045, 3.649, 6.332], [4.454, 8.792, 11.72], [5.381, 1.877, 12.905], [3.29, 5.213, 6.295], [3.317, 6.202, 13.665], [0.139, 1.049, 12.599], [4.924, 6.616, 9.567], [4.066, 1.35, 12.081], [5.452, 3.992, 9.48], [8.35, 6.74, 12.199], [1.403, 3.068, 15.993], [1.117, 7.121, 7.346], [6.896, 2.107, 12.334], [1.428, 1.684, 5.751], [7.371, 4.934, 5.504], [9.78, 4.975, 8.598], [1.12, 2.259, 12.118], [6.162, 5.963, 5.993], [6.855, 2.518, 6.356], [9.676, 9.382, 6.899], [8.59, 4.231, 7.772], [10.389, 1.69, 6.32], [6.045, 7.814, 9.539], [3.717, 4.89, 7.825], [0.492, 8.458, 6.654], [8.754, 6.733, 10.648], [9.258, 5.289, 10.093], [5.547, 2.397, 9.745], [1.859, 6.742, 14.097], [3.554, 9.135, 24.524], [2.793, 3.156, 17.57], [8.688, 2.955, 18.841], [7.037, 5.557, 20.903], [1.805, 2.734, 24.094], [1.806, 7.983, 24.091], [10.452, 4.167, 19.027], [7.057, 6.694, 24.46], [3.45, 2.572, 19.678], [3.554, 5.319, 22.993], [5.305, 7.982, 24.092], [3.843, 1.626, 16.872], [6.979, 2.88, 20.79], [3.679, 0.347, 20.904], [10.162, 4.963, 17.037], [0.059, 0.069, 22.993], [10.149, 8.321, 20.628], [5.586, 5.632, 18.857], [0.053, 3.884, 24.517], [5.304, 9.449, 22.704], [1.672, 1.677, 20.325], [5.249, 1.764, 20.351], [5.278, 6.919, 20.393], [3.727, 9.571, 19.255], [7.092, 4.212, 19.282], [7.054, 8.105, 20.596], [0.056, 6.695, 24.46], [3.556, 1.444, 24.466], [1.806, 4.198, 22.702], [7.046, 9.526, 18.987], [5.764, 1.557, 16.959], [8.808, 9.453, 22.7], [1.807, 1.472, 22.512], [8.808, 6.724, 22.506], [8.805, 2.732, 24.086], [0.056, 9.136, 24.518], [8.803, 1.64, 20.39], [7.052, 3.883, 24.513], [5.302, 1.47, 22.506], [7.056, 1.443, 24.457], [8.693, 6.944, 20.401], [1.982, 6.402, 20.233], [5.305, 6.721, 22.508], [8.959, 0.049, 18.932], [5.304, 2.733, 24.087], [8.805, 4.201, 22.699], [8.811, 1.473, 22.504], [0.055, 5.318, 22.992], [1.808, 6.72, 22.508], [7.056, 0.067, 22.991], [10.488, 0.363, 20.849], [3.555, 3.886, 24.519], [2.018, 8.067, 15.066], [7.054, 5.318, 22.991], [3.555, 0.068, 22.997], [0.072, 5.623, 20.735], [6.999, 10.396, 17.041], [5.363, 8.318, 18.775], [3.686, 5.531, 20.912], [1.234, 7.748, 18.8], [1.808, 9.447, 22.7], [8.807, 7.985, 24.088], [7.02, 5.418, 16.632], [3.555, 6.693, 24.463], [0.056, 1.444, 24.463], [5.303, 4.2, 22.697], [3.456, 7.983, 20.44], [7.056, 9.134, 24.517], [7.066, 0.325, 20.717], [1.05, 2.436, 18.528], [6.44, 2.877, 15.596], [10.5, 2.885, 20.732], [0.312, 9.309, 17.206], [9.009, 3.197, 15.187], [4.99, 6.034, 16.99], [8.688, 5.506, 18.951], [8.941, 5.581, 14.685], [8.769, 6.403, 16.942], [2.057, 8.2, 16.944], [5.309, 0.345, 18.889], [5.883, 2.78, 18.505], [1.862, 4.868, 18.923], [8.541, 7.973, 18.413], [9.387, 7.376, 13.716], [3.192, 9.545, 17.278], [9.104, 10.126, 15.969], [9.342, 9.417, 13.527], [8.949, 7.963, 15.644], [4.025, 4.388, 16.706], [0.732, 7.123, 13.01], [0.062, 9.443, 19.206], [7.938, 0.974, 12.827], [5.928, 5.467, 14.021], [1.772, 10.365, 19.294], [0.207, 3.998, 14.995], [3.199, 6.868, 17.566], [4.975, 7.319, 15.499], [7.344, 4.237, 14.685]]}, "structure_after_r2SCAN": {"cell_angstrom": [10.5, 10.5, 30.0], "elements": "O O O O O O O O O Si O O Si Si O Si Si Si O O O O O O O Si O O O O O Si O O O O O O O O O O Si Si Si O Si O O O Si O O O Si Si O O Si Si Si O Si O Si Si O O Si O Si Si O Hf O O Hf Hf Hf O O Hf Hf O O O O Hf O O O O Hf Hf Hf Hf Hf O O O O Hf Hf O O O Hf O Hf O O O Hf Hf O O Hf O O Hf O Hf O O O Hf Hf O O O O O O Hf O O O O O O O O O O O O Sn O O Sn Nb O O O O Sn O Sn O O O O Nb O O O Nb O O Nb", "tags": "01101110110101000101001000100111001000011100110111111101000100000100111121112212122111121122111111222112222212221121222222121221111122122212111111111111111111111111111111", "positions_angstrom": [[2.528, 2.356, 8.019], [3.557, 9.719, 8.775], [9.263, 10.112, 11.045], [9.384, 2.866, 5.746], [2.662, 1.945, 12.584], [0.716, 3.623, 12.98], [1.177, 5.811, 14.89], [5.701, 1.542, 8.404], [4.249, 1.896, 10.548], [2.518, 8.798, 9.529], [9.777, 0.232, 6.016], [3.138, 8.252, 10.974], [1.121, 2.605, 8.793], [9.334, 0.247, 12.502], [4.651, 5.591, 5.476], [5.046, 5.304, 8.63], [5.757, 1.38, 6.791], [10.112, 9.335, 9.896], [10.267, 6.33, 7.832], [7.506, 3.512, 12.783], [6.161, 8.542, 8.134], [0.676, 4.146, 8.636], [5.131, 7.906, 12.811], [8.3, 8.687, 6.464], [2.06, 7.514, 8.617], [2.782, 2.344, 6.4], [4.12, 10.284, 12.274], [6.246, 7.569, 5.691], [6.214, 5.723, 7.599], [9.948, 7.776, 10.265], [1.177, 9.666, 9.955], [4.942, 6.698, 13.836], [2.756, 3.814, 5.712], [6.211, 10.37, 6.317], [6.847, 2.097, 10.667], [10.495, 1.789, 7.951], [9.468, 9.701, 8.47], [2.093, 6.323, 6.307], [4.251, 1.66, 6.178], [5.714, 8.94, 10.618], [1.117, 2.355, 10.436], [7.448, 7.104, 9.766], [6.706, 8.83, 6.637], [8.045, 3.649, 6.332], [4.481, 8.843, 11.651], [5.405, 1.91, 12.881], [3.29, 5.213, 6.295], [3.407, 6.179, 13.524], [0.127, 1.18, 12.623], [4.914, 6.616, 9.577], [4.079, 1.377, 12.062], [5.471, 4.003, 9.494], [8.339, 6.872, 12.146], [1.547, 3.136, 15.77], [1.117, 7.121, 7.346], [6.904, 2.091, 12.267], [1.428, 1.684, 5.751], [7.371, 4.934, 5.504], [9.78, 4.975, 8.598], [1.165, 2.319, 12.071], [6.162, 5.963, 5.993], [6.855, 2.518, 6.356], [9.676, 9.382, 6.899], [8.59, 4.231, 7.772], [10.389, 1.69, 6.32], [6.034, 7.809, 9.518], [3.717, 4.89, 7.825], [0.492, 8.458, 6.654], [8.754, 6.748, 10.581], [9.262, 5.286, 10.105], [5.546, 2.405, 9.72], [1.954, 6.787, 13.872], [3.669, 9.17, 24.254], [2.925, 3.192, 17.319], [8.815, 2.995, 18.599], [7.152, 5.598, 20.628], [1.92, 2.77, 23.824], [1.92, 8.019, 23.822], [10.592, 4.18, 18.817], [7.172, 6.729, 24.19], [3.594, 2.585, 19.416], [3.669, 5.355, 22.724], [5.42, 8.018, 23.822], [3.972, 1.658, 16.614], [7.086, 2.909, 20.517], [3.84, 0.347, 20.593], [10.284, 4.949, 16.831], [0.173, 0.105, 22.723], [10.278, 8.361, 20.373], [5.655, 5.635, 18.634], [0.168, 3.92, 24.248], [5.419, 9.485, 22.434], [1.816, 1.696, 20.068], [5.399, 1.76, 20.071], [5.369, 6.936, 20.146], [3.866, 9.607, 18.931], [7.194, 4.232, 19.005], [7.183, 8.152, 20.357], [0.171, 6.731, 24.19], [3.671, 1.48, 24.196], [1.92, 4.234, 22.432], [7.186, 9.5, 18.816], [5.866, 1.547, 16.68], [8.922, 9.489, 22.43], [1.922, 1.507, 22.242], [8.923, 6.76, 22.236], [8.92, 2.768, 23.817], [0.171, 9.172, 24.248], [8.918, 1.69, 20.141], [7.167, 3.918, 24.243], [5.417, 1.506, 22.236], [7.171, 1.479, 24.187], [8.823, 6.959, 20.173], [2.081, 6.471, 19.944], [5.42, 6.757, 22.239], [9.044, 0.095, 18.685], [5.418, 2.768, 23.817], [8.919, 4.237, 22.429], [8.926, 1.509, 22.234], [0.169, 5.354, 22.722], [1.922, 6.756, 22.239], [7.17, 0.102, 22.721], [10.61, 0.391, 20.566], [3.67, 3.921, 24.25], [2.154, 8.153, 14.774], [7.169, 5.354, 22.722], [3.67, 0.103, 22.728], [0.18, 5.673, 20.464], [7.301, 10.362, 16.633], [5.5, 8.321, 18.51], [3.772, 5.6, 20.631], [1.22, 7.813, 18.416], [1.923, 9.483, 22.43], [8.921, 8.021, 23.818], [7.128, 5.371, 16.483], [3.67, 6.729, 24.194], [0.17, 1.479, 24.194], [5.418, 4.235, 22.428], [3.532, 8.024, 20.088], [7.17, 9.17, 24.247], [7.166, 0.348, 20.462], [1.19, 2.464, 18.297], [6.544, 2.879, 15.38], [10.632, 2.907, 20.494], [0.312, 9.505, 16.843], [9.124, 3.181, 15.014], [5.084, 6.063, 16.783], [8.806, 5.532, 18.72], [9.041, 5.569, 14.515], [8.869, 6.337, 16.773], [2.157, 8.245, 16.65], [5.515, 0.333, 18.532], [6.02, 2.774, 18.213], [1.98, 4.925, 18.663], [8.665, 8.007, 18.167], [9.533, 7.339, 13.569], [3.28, 9.598, 16.98], [9.107, 9.888, 15.813], [9.447, 9.565, 13.7], [8.962, 7.884, 15.47], [4.125, 4.438, 16.442], [0.827, 7.19, 12.771], [0.156, 9.506, 18.978], [7.923, 0.961, 12.84], [6.021, 5.472, 13.875], [1.886, 10.372, 19.017], [0.29, 4.051, 14.839], [3.285, 6.943, 17.305], [5.112, 7.357, 15.324], [7.445, 4.246, 14.491]]}, "run_times": ["melt and quench of 2 cells with the learned potential PET-MAD, 64 runs (170 atoms): 2,131 to 8,545 s each on 4 vCPUs (AMD EPYC, Intel Xeon).", "r²SCAN relaxation, 128 runs (170 atoms): 104 to 881 s each on 16 vCPUs (AMD EPYC, Intel Xeon).", "HSE06 single point, 3 runs (170 atoms): 659 to 1,040 s each on 16 vCPUs (AMD EPYC, Intel Xeon)."]}